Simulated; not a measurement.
{"formula": "CaPt5", "space_group": "P6/mmm", "property": "phonon-limited electrical resistivity", "method": {"name": "An attempt at harmonic phonons and their coupling to the electrons by linear response in PBEsol, with spin–orbit coupling", "program": "dft", "known_error": "In our tests on 16 heavy metals it gave 0.6 to 1.3 times the measured resistivities, and typically 0.85 times."}, "notes": ["The second relaxation has no spin–orbit coupling.", "It's in PBEsol since the DFT code's linear response in r²SCAN doesn't take spin–orbit coupling."], "structure": {"cell": {"a": 5.352, "c": 4.385}, "sites": [["Ca", "1a", 0, 0, 0], ["Pt", "2c", "1/3", "2/3", 0], ["Pt", "3g", 0.5, 0, 0.5]], "relaxed_in": "r²SCAN", "starting_structure": "a calculated one from the Materials Project"}, "values": {"resistivity_300K_microohm_cm": null}, "ground_state": {"method": "r²SCAN", "program": "dft", "energy_above_hull_meV_per_atom": 0, "magnetic_order": "none"}, "notes_on_the_results": {"notes": ["No value is given. In PBEsol it has an imaginary harmonic phonon, of 1.1i meV at q = (0.33, 0, 0.5) in the reciprocal axes of the cell that is given, which is small enough to be an error of the meshes or the functional. In that phonon, Pt has 84% of the atoms' mean square displacement and Ca 16%. That displacement is 76% in the plane of a and b and 24% along c. Of the mean square motion between Pt and its nearest neighbours (Pt), nearly all is across the bonds. The interpolated phonons have a larger imaginary one, of 2.7i meV at q = (0.5, 0, 0.5) in the reciprocal axes of the cell that is given, which may be a real instability or the interpolation's fault. There were 2 runs, in which the phonons' mesh, the k-points and the Fermi surface's mesh stood for supercells of the following widths. At 13, 39 and 87 Å, some phonons came out imaginary between the calculated wavevectors. At 16, 32 and 96 Å, a calculated phonon was imaginary, at 1.1i meV. No larger mesh was tried, by our limits on a calculation's memory and time. For the linear response, the crystal was first relaxed again in PBEsol, where its volume is 1.6% smaller."]}, "run_times": {"this_property": ["PBEsol single point, 2 runs (6 atoms): 8 s (150 k-points) and 12 s (1,100 k-points) on 4 vCPUs (AMD EPYC).", "PBEsol relaxation, 2 runs (6 atoms): 13 s (441 k-points, 5 steps) and 18 s (1,100 k-points, 4 steps) on 4 vCPUs (AMD EPYC).", "PBEsol+SOC DFPT electron–phonon coupling with its ground state, Boltzmann resistivity and Eliashberg equations, stopped early after an imaginary phonon, 2 runs (6 atoms): 37 min (288 k-points, 36-point q-mesh) and 1.9 h (9×9×9 k-mesh, 3×3×3 q-mesh) on 60 vCPUs (AMD EPYC).", "Together these used 149 vCPU-hours."]}}